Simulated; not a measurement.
{"formula": "Sr2ZnPtO6", "space_group": "I4/m", "property": "plasma frequency and Fermi velocity", "method": {"name": "r²SCAN", "program": "The DFT code and BoltzTraP2 26.3.1", "known_error": "In our tests on 28 metals, its plasma frequencies missed the measured ones by 13% in the median and were mostly too high, most of all in the magnets Fe and FeSn, at 1.7 and 2.6 times the measured."}, "notes": ["BoltzTraP2 interpolated the bands from 1814 irreducible k-points. The sums over the Fermi surface are at 300 K, without spin–orbit coupling. The plasma frequency is Drude's, unscreened. All electrons are taken to have one mean free path λ, which isn't calculated. Correlations that make electrons heavier are left out.", "These are the figures of the magnetic order that is given, and can change much with that order.", "The remaining notes are on the crystal's structure and ground state.", "Without a U, r²SCAN can turn an insulating oxide or halide with moments into a metal.", "The magnetic orders were compared without spin–orbit coupling, which is strong on Pt, and can change which is lowest.", "r²SCAN can give a metal moments that are too large, or that the real one lacks, and can choose the wrong order."], "caution": "The crystal's structure or ground state is in some doubt; see the notes after the results.", "values": {"plasma_frequency_eV": 1.56, "rms_fermi_velocity_1e5_m_per_s": 1.69, "resistivity_times_mean_free_path_1e-16_ohm_m2": 37.8, "lowest_plasma_frequency_eV": 1.56, "highest_plasma_frequency_eV": 1.58, "resistivity_times_mean_free_path_along_best_axis_1e-16_ohm_m2": 36.7, "resistivity_times_mean_free_path_along_worst_axis_1e-16_ohm_m2": 38.4, "spin_polarisation_of_current_percent": -100}, "structure": {"cell": {"a": 5.529, "c": 8.111}, "sites": [["Sr", "4d", 0, 0.5, 0.25], ["Zn", "2a", 0, 0, 0], ["Pt", "2b", 0, 0, 0.5], ["O", "4e", 0, 0, 0.2579], ["O", "8h", 0.2083, 0.3026, 0]], "relaxed_in": "r²SCAN", "starting_structure": "a calculated one from the Open Quantum Materials Database"}, "ground_state": {"method": "r²SCAN", "program": "dft", "energy_above_hull_meV_per_atom": 34, "magnetic_order": "ferromagnetic"}, "notes_on_the_results": {"notes": ["The plasma frequency is 1.56 eV in the ab plane and 1.58 along c, with a root mean square of 1.56.", "The resistivity times λ is 38.4 × 10⁻¹⁶ Ω m² in the ab plane and 36.7 along c, with a harmonic mean of 37.8.", "The mean plasma frequency is 0.01 eV for the majority spin and 1.56 eV for the minority spin, which add in squares. In these sums the two spins have 0.00 and 0.41 states per eV and atom. With one relaxation time, the current's spin polarisation is 100%, in favour of the minority spin.", "The remaining notes are on the crystal's structure and ground state.", "By the formula's charges, its Pt has four 5d electrons, and in an octahedron spin–orbit coupling usually leaves such an ion with no moment (J = 0). So the real crystal may well have no moments on Pt, and no order of them. In our tests K₂OsBr₆ and Ba₂YIrO₆ kept their moments even with the coupling, though both are really non-magnetic (Warzanowski et al., doi:10.1103/PhysRevB.108.125120, 2023; and Hammerath et al., arXiv:1707.06027, 2017)."]}, "run_times": {"this_property": ["r²SCAN single point with band energies, 8 runs (10 atoms, 1,024 k-points, spin-polarised): from 16 s (bands at 87 k-points) to 30 s (bands at 907 k-points) on 16 vCPUs (AMD EPYC), summing to 3.2 min.", "BoltzTraP2, band interpolation and Boltzmann transport, 4 runs (10 atoms, 6 bands): from 4 s (87 irreducible k-points) to 16 s (1,814 irreducible k-points) on 4 vCPUs, summing to 30 s.", "Together these used 54 vCPU-minutes."]}}